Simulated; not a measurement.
{"conductor": "Os (hcp)", "space_group": "P6_3/mmc (194)", "shape": "a free-standing wire along [0001]", "atoms_in_the_bare_cut's_repeat": "Os10", "nominal_diameter_nm_at_r²SCAN's_lattice": 0.64, "series": ["The wires of Os (hcp) along [0001]"], "about": "The ballistic conductance counts the channels that are open along the current, with the atoms at rest. It's the most that this perfect periodic structure could pass, with ideal contacts, and isn't a resistivity: a real line conducts far less once it's longer than a mean free path, and roughness can scatter its surface's states most.", "method": "Plane-wave PAW DFT in VASP, in r²SCAN, PBEsol, RPBE and PBEsol+SOC, at 450 eV, with the datasets Os, about 11 Å of vacuum and no dipole correction. The structure is r²SCAN's, and in PBEsol and RPBE it's scaled evenly to that method's own bulk volume, without being relaxed again. PBEsol+SOC adds spin–orbit coupling to PBEsol's converged potential from a run with no spin, without further self-consistency. The self-consistent run, which gives the work function, has a Gaussian smearing of 0.06 eV, and k-points that span 60 Å or more. In its fixed potential we took the bands and their slopes at 60 k-points in r²SCAN, on a mesh that is 4 times as fine near the Fermi level. Our own script then continued each level linearly across its cell of that mesh, found the chemical potential at 300 K, and averaged the number of open channels over the electrons' energies. The bulk's values are calculated likewise, along the same direction. The nominal diameter and cross-section are those of a cylinder that holds the conductor's atoms at the bulk's mean volume for an atom. The excess energy is at 0 K, over as much of the bulk crystal as its atoms make. 1 fΩ m² is 10⁻¹⁵ Ω m², and one quantum is 77.5 µS.", "structure_found_by": "Of the round cuts of about this diameter through the crystal, we took the one that breaks the fewest bonds for its girth, by a count of bonds and not by DFT. It keeps r²SCAN's bulk lattice along its axis, in the shortest repeat. PBEsol relaxed all its atoms, both as cut and from a shaken start with no symmetry. The shaken one ended no lower, to within 5 meV, so r²SCAN then relaxed the other. Longer repeats and other packings weren't searched, so it needn't be the lowest form, and a real wire might reconstruct or break up. r²SCAN's relaxation has 0.1 eV of smearing, and k-points that span 40 Å or more. With those it also tried a start with parallel moments and one with mixed signs. The cell is 0.179 eV lower with moments, so it was relaxed again with them, and the other methods start from those. Each method's final run also started from larger moments, whose state is taken, with no further relaxation, if it's over 3 meV lower. r²SCAN was also searched again with its final run's settings, from parallel and mixed moments, and the lowest settled state is taken if it's over 3 meV lower, in that method alone and with no further relaxation. Another magnetic order may be lower still.", "tests": "Our sums gave free electrons' exact conductance within 1% in one, two and three dimensions, but they can miscount at a node or a small gap, usually upwards, unless the mesh there is very fine. Several metals' bulk conductances are within about 1% of those that a second code, our DFT code, gave by another method, and CoSi's and CuAl2's within 3%. A finer mesh moved most tested bulks' by at most about 1%. In six wires, of Cu, Ru, Mo, NiAl, CoSi and NbAs, a cutoff of 600 eV, 5 Å more vacuum or denser k-points in the self-consistent run moved r²SCAN's conductance by at most 1.3%, its excess energy by 0.2% and its work function by 0.09 eV (2%). Two other settings matter more. ", "lab_check": "The conductance hasn't been checked against measurements. The work functions missed our check, on 24 clean faces of ten elements, in films of 1.5 nm or more, against Derry, Kern and Worth's recommended values (as arXiv:1902.07811 quotes them). On average r²SCAN's were 0.28 eV (5.9%) off, PBEsol's 0.20 eV (4.2%) and RPBE's 0.41 eV (8.7%), mostly too low, where our mark was 5%. Their changes between faces were 38 to 43% off, against a mark of 35%, though about 89% had the right sign.", "doubts": ["Some of these results are doubtful; see the notes after them."], "results": {"r²SCAN": {"ballistic_conductance_along": {"[0001]": {"in_quanta_of_2e2_over_h": 5.8, "per_area_of_the_cross_section_per_fOhm_m2": 1.38, "the_bulk's_per_fOhm_m2": 1.44, "over_the_bulk's": 0.962, "quanta_with_the_chemical_potential_shifted_by_eV": {"-0.2": 6.16, "-0.1": 6.09, "+0.1": 5.17, "+0.2": 5.74}, "percent_in_the_up_spin": 50, "conductivity_over_the_bulk's_if_all_states_had_one_lifetime": 0.549}}, "density_of_states_at_the_chemical_potential_per_eV_and_atom_of_the_conductor": 0.765, "the_bulk's_density_of_states": 0.577, "work_function_eV": 4.66, "excess_energy_eV_per_atom": 2.249, "excess_energy_per_nominal_surface_J_m2": 4.13, "moments_in_the_atoms'_spheres_muB": {"least": -0.65, "most": 0.66, "sum": 0.02}}, "PBEsol": {"lengths_scaled_by": 0.9967, "ballistic_conductance_along": {"[0001]": {"in_quanta_of_2e2_over_h": 5.81, "per_area_of_the_cross_section_per_fOhm_m2": 1.39, "the_bulk's_per_fOhm_m2": 1.45, "over_the_bulk's": 0.965, "quanta_with_the_chemical_potential_shifted_by_eV": {"-0.2": 8.39, "-0.1": 7.68, "+0.1": 5.99, "+0.2": 6.35}, "percent_in_the_up_spin": 50, "conductivity_over_the_bulk's_if_all_states_had_one_lifetime": 0.522}}, "density_of_states_at_the_chemical_potential_per_eV_and_atom_of_the_conductor": 1.07, "the_bulk's_density_of_states": 0.59, "work_function_eV": 4.79, "excess_energy_eV_per_atom": 2.379, "excess_energy_per_nominal_surface_J_m2": 4.39, "moments_in_the_atoms'_spheres_muB": {"least": -0.09, "most": 0.09, "sum": 0.0}}, "RPBE": {"lengths_scaled_by": 1.0085, "ballistic_conductance_along": {"[0001]": {"in_quanta_of_2e2_over_h": 5.69, "per_area_of_the_cross_section_per_fOhm_m2": 1.33, "the_bulk's_per_fOhm_m2": 1.41, "over_the_bulk's": 0.942, "quanta_with_the_chemical_potential_shifted_by_eV": {"-0.2": 6.48, "-0.1": 6.57, "+0.1": 5.4, "+0.2": 5.4}, "percent_in_the_up_spin": 50, "conductivity_over_the_bulk's_if_all_states_had_one_lifetime": 0.52}}, "density_of_states_at_the_chemical_potential_per_eV_and_atom_of_the_conductor": 1.01, "the_bulk's_density_of_states": 0.629, "work_function_eV": 4.56, "excess_energy_eV_per_atom": 1.993, "excess_energy_per_nominal_surface_J_m2": 3.6, "moments_in_the_atoms'_spheres_muB": {"least": -0.3, "most": 0.3, "sum": 0.0}}, "PBEsol+SOC": {"lengths_scaled_by": 0.9967, "ballistic_conductance_along": {"[0001]": {"in_quanta_of_2e2_over_h": 4.95, "per_area_of_the_cross_section_per_fOhm_m2": 1.19, "the_bulk's_per_fOhm_m2": 1.39, "over_the_bulk's": 0.851, "quanta_with_the_chemical_potential_shifted_by_eV": {"-0.2": 4.75, "-0.1": 5.74, "+0.1": 4.88, "+0.2": 4.83}, "conductivity_over_the_bulk's_if_all_states_had_one_lifetime": 0.345}}, "density_of_states_at_the_chemical_potential_per_eV_and_atom_of_the_conductor": 1.35, "the_bulk's_density_of_states": 0.603}}, "agreement_on_the_conductance_per_area": {"[0001]": {"range_across_methods_as_percent_of_their_mean": 16, "it_is": "below the bulk's in every method"}}, "inside_the_wire": {"about": "In r²SCAN. The shares of the conductance along [0001] weigh each state by its projections on the atoms' spheres, which favour d orbitals.", "a_bond_joins_atoms_of_the_ideal_cut_within_A": 3.21, "percent_of_the_bulk's_bonds_lost": 40, "mean_change_in_a_bond's_length_percent": -2.9, "widest_distance_across_between_nuclei_A": 5.4, "percent_of_atoms_that_lost_a_bond": 100, "percent_of_the_conductance_on_those": 100}, "structure_in_r²SCAN": {"repeat_A": [[4.3192, 0.0, 0.0]], "currents'_directions": {"[0001]": [1.0, 0.0, 0.0]}, "atoms_A": [["Os", 1.08, 4.818, 7.603], ["Os", 3.239, 3.532, 6.86], ["Os", 3.239, 6.104, 6.62], ["Os", 1.08, 3.74, 5.256], ["Os", 3.239, 4.61, 9.207], ["Os", 1.08, 2.246, 7.842], ["Os", 1.08, 6.276, 5.54], ["Os", 3.239, 4.59, 4.566], ["Os", 1.08, 3.76, 9.896], ["Os", 3.239, 2.075, 8.923]], "their_moments_muB": [0.0, 0.0, 0.3, 0.3, -0.3, -0.3, 0.66, 0.66, -0.66, -0.66]}, "notes_on_the_results": {"doubts": ["It has moments in r²SCAN, unlike the bulk in these runs. r²SCAN tends to overestimate a metal's moments, so they may be too large or spurious.", "The methods differ by over half on the largest moment, which is part of their spread.", "PBEsol's state has some spin, which PBEsol+SOC leaves out, so their difference needn't have the size, or even the sign, of spin–orbit coupling's own effect."]}, "run_times": ["r²SCAN relaxation of a bulk crystal, in VASP, 2 runs (2 atoms): 18 to 80 s each on 16 vCPUs (AMD EPYC, Intel Xeon).", "r²SCAN bands of a bulk crystal, in VASP (2 atoms): 145 s on 16 vCPUs (AMD EPYC).", "PBEsol relaxation of a bulk crystal, in VASP, 2 runs (2 atoms): 9 to 31 s each on 16 vCPUs (AMD EPYC, Intel Xeon).", "PBEsol bands of a bulk crystal, in VASP (2 atoms): 44 s on 16 vCPUs (Intel Xeon).", "RPBE relaxation of a bulk crystal, in VASP, 2 runs (2 atoms): 13 to 30 s each on 16 vCPUs (AMD EPYC, Intel Xeon).", "RPBE bands of a bulk crystal, in VASP (2 atoms): 77 s on 16 vCPUs (AMD EPYC).", "PBEsol bands with spin–orbit coupling of a bulk crystal, in VASP (2 atoms): 180 s on 16 vCPUs (Intel Xeon).", "PBEsol relaxation of a wire, in VASP, 2 runs (10 atoms): 207 to 300 s each on 16 vCPUs (AMD EPYC).", "r²SCAN relaxation of a wire, in VASP, 2 runs (10 atoms): 298 to 506 s each on 16 vCPUs (AMD EPYC, Intel Xeon).", "r²SCAN single point of a wire, in VASP, 5 runs (10 atoms): 338 to 1,159 s each on 16 vCPUs (AMD EPYC, Intel Xeon).", "r²SCAN bands of a wire, in VASP (10 atoms): 1,543 s on 16 vCPUs (Intel Xeon).", "r²SCAN single point of a bulk crystal, in VASP (2 atoms): 27 s on 16 vCPUs (Intel Xeon).", "PBEsol bands of a wire, in VASP (10 atoms): 552 s on 16 vCPUs (AMD EPYC).", "PBEsol single point of a wire, in VASP (10 atoms): 226 s on 16 vCPUs (Intel Xeon).", "PBEsol single point of a bulk crystal, in VASP (2 atoms): 14 s on 16 vCPUs (AMD EPYC).", "RPBE bands of a wire, in VASP (10 atoms): 1,133 s on 16 vCPUs (AMD EPYC).", "RPBE single point of a wire, in VASP (10 atoms): 110 s on 16 vCPUs (Intel Xeon).", "RPBE single point of a bulk crystal, in VASP (2 atoms): 16 s on 16 vCPUs (AMD EPYC).", "PBEsol bands with spin–orbit coupling of a wire, in VASP (10 atoms): 1,538 s on 16 vCPUs (AMD EPYC)."]}